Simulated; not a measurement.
{"formula": "ZnO", "space_group": "P6_3mc", "property": "sound speeds, the Debye temperature, and rough estimates of the thermal conductivity", "method": {"name": "Christoffel's equation for sound, starting from the crystal as relaxed in SCAN", "program": "VASP 6.6.1", "run_in": "SCAN", "by_quantity": ["Debye temperature, longitudinal speed of sound, transverse speed of sound: SCAN, from the elastic constants"], "in_general": "The elastic constants, from strained cells in the ground state's own method, give the speeds and the Debye temperature. Cahill's model gives the conductivity of a glass, and Slack's formula a rough one for the crystal, with no scattering calculated and the anharmonicity guessed from Poisson's ratio. In our test on 51 measured crystals, with r²SCAN's elastic constants, Slack's was typically off by a factor of 2.6, either way. The ground state's own program gives the stresses. Our own scripts fit the elastic constants to them, and apply the published formulas."}, "structure": {"cell": {"a": 3.23, "c": 5.206}, "sites": [["Zn", "2b", "1/3", "2/3", 0], ["O", "2b", "1/3", "2/3", 0.3793]], "relaxed_in": "SCAN", "starting_structure": "a measured one from the Crystallography Open Database"}, "values": {"longitudinal_sound_speed_of_a_polycrystal_in_km/s": 6.16, "shear_sound_speed_of_a_polycrystal_in_km/s": 2.86, "Debye_mean_of_the_sound_speeds_in_km/s": 3.21, "highest_sound_speed_in_any_direction_in_km/s": 6.46, "lowest_sound_speed_in_any_direction_in_km/s": 2.65, "acoustic_impedance_of_a_polycrystal_in_MRayl": 35.4, "Debye_temperature_from_the_elastic_constants_in_K": 420, "least_lattice_thermal_conductivity_at_300_K_by_Cahill's_model_in_W/(m_K)": 1.08, "lattice_thermal_conductivity_at_300_K_by_Slack's_formula_in_W/(m_K)": 5.4}, "notes_on_the_results": {"notes": ["Sound, from the elastic constants by VASP's SCAN: in a polycrystal 6.16 km/s lengthwise and 2.86 in shear, from a bulk modulus of 155 GPa, a shear modulus of 46.9 GPa and a density of 5.75 g/cm³. Its acoustic impedance is 35.4 MRayl.", "The three waves' speeds in km/s are 6.22, 2.87 and 2.65 along a; 6.46, 2.65 and 2.65 along c. Over all directions they range from 2.65 to 6.46.", "Debye temperature: 420 K, from a mean speed of 3.21 km/s, which is over the single crystal's directions and weights the slowest waves most.", "Cahill's model gives 1.08 W/(m K) at 300 K for the conductivity that its lattice would have as a glass, which is roughly the least that it could have.", "Slack's formula gives 5.4 W/(m K) at 300 K, for 4 atoms in the primitive cell and a Grüneisen parameter of 2.24, which is only guessed from Poisson's ratio, 0.36. No scattering of phonons was calculated."]}, "run_times": {"this_calculation": ["The learned potential PET-OMat, finite-difference Hessian to precondition DFT's relaxation, 4 runs (4 atoms): 11 s each on 4 vCPUs (AMD EPYC), summing to 44 s.", "VASP, SCAN relaxation in a fixed cell for the elastic constants, 2 runs (4 atoms, 486 k-points): 2.2 min (2 steps) and 3.1 min (3 steps) on 4 vCPUs (Intel Xeon).", "VASP, SCAN relaxation in a fixed cell for the elastic constants, 2 runs (4 atoms, 486 k-points, 4 steps): 3.2 to 3.6 min each on 16 vCPUs.", "Together these used 2.2 vCPU-hours."]}}